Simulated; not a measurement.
{"formula": "SrMnSbF", "space_group": "P4/nmm", "property": "core-level shift in X-ray photoemission", "of": {"line": "Sr 3d", "reference": "strontium, in space group 225"}, "method": {"name": "r²SCAN without spin–orbit coupling, with a core electron taken out of one atom in a supercell of 64 atoms, and the valence electrons relaxed (ΔSCF). Our own script subtracts the reference crystal's result", "program": "VASP 6.6.1, with our DFT code and pydefect 0.10.1 for a charged supercell's images", "known_error": "Our only tests on magnets were ten lines of Fe, Co, Ni, NiO, Co₃Sn₂S₂, CuBi₂O₄ and VN (to which r²SCAN gives moments), of which divalent Cu's lay 1.5 eV below the measured one, and the others from 0.7 below to 0.4 above, while in ionic oxides without moments most lines were about 1 eV too high."}, "notes": ["The hole leaves the supercell charged. The screening part includes a correction of +0.25 eV for its periodic images, with the electrons' permittivity of 5.4 to 8.8 that our DFT code gives in PBEsol+U.", "Counted from the valence band's top, as the known error's measurements of such crystals are too, a shift tells as much of that top as of the atom's charge. Counted from the Fermi level, as most spectra are, the line would lie higher by up to that top's real distance from the conduction band. The top is r²SCAN's, whose error differs between kinds of state, so a small shift between two crystals with unlike tops may be the functional's.", "If the valence band's top is mainly of the p states of Sb, spin–orbit coupling would raise it, and the shift with it, by tenths of an eV.", "A positive shift is a higher binding energy than the reference's. The initial-state part is from the level's depth in the ground state, and the screening part is positive where the hole is screened less well than in the reference. Satellites, vibrations and surfaces are left out.", "The level's depth is from the crystal's own cell, and the screening part from two runs of the supercell with the same settings, with the hole and without. There the hole's atom is a species of its own, and the others may have softer PAW files.", "The reference was calculated at its measured structure.", "The remaining notes are on the crystal's structure and ground state.", "r²SCAN can choose the wrong magnetic order, or give one to a crystal that really has none."], "caution": "The crystal's structure or ground state is in some doubt; see the notes after the results.", "values": {"binding_energy_from_the_valence_band_top_eV": 134.13, "binding_energy_shift_eV": -0.07, "initial_state_part_eV": -1.27, "screening_part_eV": 1.2, "counted_from": "the valence band's top", "reference_counted_from": "the Fermi level"}, "structure": {"origin_choice": 2, "cell": {"a": 4.319, "c": 9.483}, "sites": [["Sr", "2c", 0.25, 0.25, 0.3639], ["Mn", "2a", 0.75, 0.25, 0], ["Sb", "2c", 0.25, 0.25, 0.8222], ["F", "2b", 0.75, 0.25, 0.5]], "relaxed_in": "r²SCAN", "starting_structure": "a calculated one from the Materials Project"}, "ground_state": {"method": "r²SCAN", "program": "our DFT code", "energy_above_hull_meV_per_atom": 0, "magnetic_order": "antiferromagnetic"}, "notes_on_the_results": {"notes": ["The spins were started in the crystal's antiferromagnetic order. The reference, strontium, is calculated with no moments allowed, so any shift includes what the moments themselves do.", "The remaining notes are on the crystal's structure and ground state.", "Without a U, the gap in r²SCAN of a compound with moments on an open d shell can be several times too narrow."]}, "run_times": {"this_property": ["Our DFT code, PBEsol+U DFPT permittivity and Born charges with their ground state (8 atoms, 192 k-points, 1,176-point k-mesh for the field's response in a reduced basis, 2,048-point k-mesh for the sum of the electric susceptibility, spin-polarised): 1.9 min on 16 vCPUs (AMD EPYC).", "pydefect, image-charge correction: 3 s on 4 vCPUs (AMD EPYC).", "Its runs, timed or not, include those on its reference."]}}